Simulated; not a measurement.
{"formula": "PdCu4Sb", "space_group": "F-43m", "property": "orbital make-up of the electronic states", "method": {"name": "r²SCAN, with Löwdin's projections of the states", "program": "our DFT code", "known_error": "In our tests on 61 crystals, our DFT code and VASP agreed within 0.05 eV on a centre and 1 point on a share nine times in ten, but another choice of orbitals often changes a share by 10 to 60% of itself, and typically moves a centre by 0.1 eV, or by 0.3 for an early metal's d and 0.7 for a metal's p."}, "notes": ["Our DFT code projects the states on free atoms' orbitals, made orthogonal by Löwdin's method, and our own script averages over energy, so counts and shares are approximate.", "A shell's centre is the mean energy of the middle 80% of its filled states, over all its element's atoms, and its marks are the means around their 10% and 90% points. Its count includes its share of the bonds, so a formally empty shell has one too.", "Energies are from the Fermi level, and states are counted down to −12 eV, or −17 for Sb 5s and Sb 5p. A shell may have gaps between its marks, so its centre is a mean and needn't be a level. Weight in a distant band can pull a mark far out, and the centre too.", "Densities of states are of both spins, and are converged to about 5%, except beside narrow peaks and in dips. Those at the Fermi level are averaged over about 0.1 eV, so beside a steep edge they take in its tail.", "The rest of the states lies in shells that aren't named, such as most elements' outer s, or in no orbital, as between the atoms. Most metals' empty p shells aren't projected on, so their neighbours' counts and shares take in part of that weight.", "These states are calculated without spin–orbit coupling, which would split Sb 5p."], "values": {"filled_shells": {"Pd 4d": {"electrons_per_atom": 9.5, "centre_eV": -2.67, "lower_mark_eV": -4.7, "upper_mark_eV": -1.2}, "Cu 3d": {"electrons_per_atom": 9.8, "centre_eV": -2.89, "lower_mark_eV": -4.4, "upper_mark_eV": -1.6}, "Sb 5s": {"electrons_per_atom": 1.7, "centre_eV": -9.43, "lower_mark_eV": -11.4, "upper_mark_eV": -1.3}, "Sb 5p": {"electrons_per_atom": 3.6, "centre_eV": -4.38, "lower_mark_eV": -7.0, "upper_mark_eV": -0.6}}, "states_at_the_fermi_level_per_eV_per_atom": 0.37, "mean_states_per_eV_per_atom_in_ranges_from_the_fermi_level": {"−1.5 to 0 eV": 0.64, "−0.3 to 0 eV": 0.49, "0 to 0.3 eV": 0.35, "0 to 1.5 eV": 0.24}, "shares_at_the_fermi_level_percent": {"Sb 5p": 26, "Cu 3d": 21, "Pd 4d": 16, "Sb 5s": 4, "the rest": 33}, "states_at_the_fermi_level_per_eV_per_atom_of_its_element": {"Pd 4d": 0.36, "Cu 3d": 0.12, "Sb 5s": 0.084, "Sb 5p": 0.57}}, "structure": {"cell": {"a": 6.918}, "sites": [["Pd", "4a", 0, 0, 0], ["Cu", "16e", 0.6256, 0.6256, 0.6256], ["Sb", "4c", 0.25, 0.25, 0.25]], "relaxed_in": "r²SCAN", "starting_structure": "a calculated one from the Alexandria database"}, "ground_state": {"method": "r²SCAN", "program": "our DFT code", "energy_above_hull_meV_per_atom": 132, "magnetic_order": "none"}, "notes_on_the_results": {"notes": ["Within 1.5 eV of the Fermi level the density of states, per eV and atom and averaged over about 0.1 eV, is highest (2.00) at the lower end of that range. Within 1.5 eV of the Fermi level it is lowest (0.14) at +0.65 eV."]}, "run_times": {"this_property": ["Our DFT code, r²SCAN single point with density of states (6 atoms, 9×9×9 k-mesh, 17×17×17 k-mesh for the density of states): 40 s on 4 vCPUs (Intel Xeon)."]}}